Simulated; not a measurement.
{"formula": "LiInAs", "space_group": "P-3m1", "property": "relaxed structure and formation energy", "method": {"name": "r²SCAN", "program": "dft", "known_error": "On compounds other than oxides and halides in our tests, it missed measured formation enthalpies by 0.06 eV per atom and volumes by 1.6% on average. Its competing phases and elements may have used any of our builds. Put on one zero, their energies agreed within 0.13 meV per atom in nine of ten, but about one magnetic run in fifty ended in another state."}, "notes": ["A learned potential took the relaxation's first steps, and DFT finished it. No distortion of lower symmetry was looked for, except any that an order of spins or orbitals brings, so the crystal may be unstable against one.", "The hull is built from a list of measured and predicted phases of these elements, in the same method. Most of those were relaxed by a learned potential and then loosely by DFT, which in a few left the potential's cell as it was.", "Our list of phases has no other structure of this formula, so none was compared."], "caution": "Some of these results are doubtful; see the notes after them.", "structure": {"cell": {"a": 4.212, "c": 8.925}, "sites": [["Li", "2d", "1/3", "2/3", 0.0937], ["In", "2c", 0, 0, 0.3434], ["As", "2d", "1/3", "2/3", 0.7945]], "relaxed_in": "r²SCAN", "before_relaxation": {"source": "a guess, made by putting other elements into another crystal's structure, and relaxing or resizing it with learned potentials", "space_group": "P-3m1", "cell": {"a": 4.216, "c": 8.892}, "sites": [["Li", "2d", "1/3", "2/3", 0.0934], ["In", "2c", 0, 0, 0.3426], ["As", "2d", "1/3", "2/3", 0.7945]]}}, "values": {"formation_energy_eV_per_atom": -0.567, "energy_above_hull_meV_per_atom": 0, "cohesive_energy_eV_per_atom": 2.85, "band_gap_eV": 0.26, "gap_is_direct": true, "least_direct_gap_eV": 0.26, "density_g_per_cm3": 4.76, "volume_Å3_per_atom": 22.85, "magnetic_order": "none", "dimensions_of_bonding": 3, "is_polar": false, "nearest_neighbours_Å": {"Li–As": 2.63, "In–As": 2.73}, "neighbours": {"Li": "4 As (3 at 2.63 and 1 at 2.67 Å) [LiAs₄ tetrahedron]", "In": "3 As at 2.73 Å and 1 In at 2.80 Å [InAs₃, with angles of 101°]", "As": "4 Li (3 at 2.63 and 1 at 2.67 Å) and 3 In at 2.73 Å"}, "shortest_distances_of_other_pairs_Å": {"Li–Li": 2.95, "Li–In": 3.3}, "lowest_mixture_of_other_formulas": [{"formula": "InAs", "space_group": "F-43m", "share_of_atoms": 0.451, "formation_energy_eV_per_atom": -0.39, "structure_is_from": "the Materials Project"}, {"formula": "Li3As", "space_group": "P6_3/mmc", "share_of_atoms": 0.432, "formation_energy_eV_per_atom": -0.823, "structure_is_from": "the Materials Project"}, {"formula": "LiIn12", "space_group": "Im-3", "share_of_atoms": 0.117, "formation_energy_eV_per_atom": -0.072, "structure_is_from": "Alexandria"}], "energy_above_that_mixture_meV_per_atom": -27}, "notes_on_the_results": {"notes": ["With a gap as narrow as this crystal's, r²SCAN can put the wrong valley lowest, as it does in Ge.", "Through its 4 As, Li shares edges with 3 Li and 3 In, and corners with 6 Li (Li–As–Li 106°) and 6 In. Through its 3 As, In shares edges with 3 Li, and corners with 6 Li and 6 In (In–As–In 101°).", "The formation energy is relative to bcc Li, tetragonal In and black As (not its usual form).", "The relaxed crystal is itself among the listed phases, one built by analogy with a form of LiSnAs.", "No moments survive from a start with parallel spins.", "The band gap is direct, at A.", "In r²SCAN, a gap as narrow as this crystal's is often half the real one, or less."]}, "run_times": {"relaxation_and_ground_state": ["The learned potential PET-MAD, first guess at the structure, which DFT may not use (6 atoms): 11 s on 4 vCPUs (Intel Xeon).", "r²SCAN single point, 4 runs (6 atoms): from 4 s (108 k-points, light settings) to 8 s (375 k-points) on 4 vCPUs (Intel Xeon), summing to 24 s.", "r²SCAN relaxation (6 atoms, 196 k-points, 5 steps): 9 s on 4 vCPUs (Intel Xeon).", "r²SCAN single point with band energies, 3 runs (6 atoms, 243 k-points): from 5 s (bands at 3 k-points) to 10 s (bands at 112 k-points) on 4 vCPUs (Intel Xeon), summing to 21 s.", "Together these used 4.3 vCPU-minutes."]}}